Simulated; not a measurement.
{"formula": "Tl2SeBr2Cl4", "space_group": "I4/mmm", "property": "band gap", "method": {"name": "HSE06, without phonons or spin–orbit coupling, but for the values that name the coupling", "program": "dft", "known_error": "In our tests on 150 semiconductors to which it gave 1 to 4 eV, HSE06 missed the measured gap by 0.3 eV on average, and was up to about 1 eV too narrow in ionic ones."}, "notes": ["The change that spin–orbit coupling makes to the gap is from HSE06 made self-consistent with it.", "In our tests on five halides of Tl or Pb, HSE06's gap with the coupling was 0.4 to 1.0 eV narrower than the measured one.", "Coordinates of k are in the reciprocal axes of the conventional cell."], "values": {"band_gap_eV": 2.58, "gap_type": "indirect", "valence_top_at": "zone-boundary point k = (0, 0, 1)", "conduction_bottom_at": "zone-boundary point k = (0.5, 0, 0.5)", "least_direct_gap_eV": 2.93, "least_direct_gap_at": "zone-boundary point k = (0.5, 0, 0.5)", "band_gap_with_spin_orbit_eV": 2.56, "least_direct_gap_with_spin_orbit_eV": 2.89}, "structure": {"cell": {"a": 6.994, "c": 10.09}, "sites": [["Tl", "4d", 0, 0.5, 0.25], ["Se", "2a", 0, 0, 0], ["Br", "4e", 0, 0, 0.2547], ["Cl", "8h", 0.2435, 0.2435, 0]], "relaxed_in": "r²SCAN+rVV10", "starting_structure": "a calculated one from the Alexandria database"}, "ground_state": {"method": "r²SCAN+rVV10", "program": "dft", "energy_above_hull_meV_per_atom": 3, "band_gap_eV": 2.09, "band_gap_with_spin_orbit_eV": 2.07, "magnetic_order": "none"}, "run_times": {"this_property": ["HSE06 single point with band energies, 2 runs (9 atoms): 11 s (16 k-points, bands at 2 k-points) and 21 s (75 k-points, bands at 6 k-points) on 16 vCPUs (Intel Xeon).", "HSE06+SOC single point with band energies (9 atoms, 16 k-points, bands at 2 k-points): 75 s on 16 vCPUs (Intel Xeon).", "Together these used 29 vCPU-minutes."]}}